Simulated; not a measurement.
{"formula": "RbSrLaBr6", "space_group": "P-31c", "property": "refractive index and optical absorption", "method": {"name": "r²SCAN+rVV10 by independent particles, moved to HSE06's gap, without excitons, local fields, phonons or spin–orbit coupling", "program": "dft", "known_error": "In our tests on 54 crystals with direct gaps over 1.2 eV, it missed the refractive index measured below the gap by 3% on average, while Abbe numbers were about a quarter too high, and absorption near the edge was often only half the measured."}, "notes": ["r²SCAN+rVV10 misplaces the f levels of La, so the transitions from or to them are unreliable.", "The onsets rest on HSE06's gap, which is too narrow in such halides, and leave out excitons, which lower a real edge and so take back part of that error. In our tests on five, that gap lay from 1.5 eV under the measured edge of absorption to 0.3 above it.", "The remaining notes are on the crystal's structure and ground state.", "The gap of a halide in r²SCAN+rVV10 is typically 25 to 35% too narrow, by our tests."], "caution": "Some of these results are doubtful; see the notes after them.", "values": {"refractive_index_at_long_wavelengths": 1.68, "electronic_permittivity": 2.81, "refractive_index_at_589_nm": 1.7, "refractive_index_at_589_nm_by_polarisation": {"across c": 1.71, "along c": 1.69}, "birefringence_at_long_wavelengths": 0.016, "birefringence_at_589_nm": 0.017, "abbe_number": 36, "onset_of_direct_absorption_at_1_per_μm_eV": 5.84, "onset_above_band_gap_eV": 0.11, "onset_of_direct_absorption_at_10_per_μm_eV": 6.14, "direct_absorption_at_589_nm_per_μm": 0, "efficiency_of_an_ideal_solar_cell_0.5_μm_thick_by_direct_absorption_percent": 0.0}, "structure": {"cell": {"a": 7.827, "c": 13.761}, "sites": [["Rb", "2b", 0, 0, 0], ["Sr", "2c", "1/3", "2/3", 0.25], ["La", "2d", "2/3", "1/3", 0.25], ["Br", "12i", 0.0088, 0.3749, 0.6282]], "relaxed_in": "r²SCAN+rVV10", "starting_structure": "a calculated one from the Alexandria database"}, "ground_state": {"method": "r²SCAN+rVV10", "program": "dft", "energy_above_hull_meV_per_atom": 79, "magnetic_order": "none"}, "notes_on_the_results": {"notes": ["Every transition is moved up by 1.25 eV, which makes the least direct gap 5.79 eV, as in HSE06. The band gap in HSE06 is 5.73 eV, and without phonons nothing is absorbed between the two.", "The transition across r²SCAN+rVV10's least direct gap, at Γ, is forbidden or nearly so: its Kane energy 2|p|²/m is under 0.01 eV. The first transition at that point whose mean Kane energy is 1 eV or more lies 0.88 eV higher.", "Up to 13 eV, the mean ε₂, smoothed by 0.1 eV, has peaks of 3.7 at 7.0 eV and 4.8 at 8.6 eV.", "Spin–orbit coupling, which is left out, narrows the least direct gap by 0.08 eV, and may move the onsets by as much."]}, "run_times": {"this_property": ["HSE06 single point with band energies (18 atoms, 12 k-points, bands at 2 k-points): 36 s on 16 vCPUs (Intel Xeon).", "r²SCAN+rVV10 single point with independent-particle optics (18 atoms, 32 k-points, 227 bands, k·p interpolation between the k-points): 2.4 min on 4 vCPUs (Intel Xeon).", "r²SCAN+rVV10 single point with independent-particle optics (18 atoms, 32 k-points, 1 k-point for the optics, 98 empty bands): 66 s on 4 vCPUs (Intel Xeon).", "Together these used 24 vCPU-minutes."]}}